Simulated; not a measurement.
{"formula": "La3ScIr8", "space_group": "R3m", "property": "Mössbauer parameters", "of": {"nucleus": "193Ir"}, "method": {"name": "r²SCAN", "program": "dft", "known_error": "These runs use's own PAW data, which differ from the ground state's."}, "notes": ["Spin–orbit coupling is left out, which can move the gradients at and beside Ir. In our tests it moved some heavy elements' by next to nothing, and Bi's in Bi₂Se₃ by over half."], "caution": "The crystal's structure or ground state is in some doubt; see the notes after the results.", "values": {"sites": {"Ir1": {"isomer_shift_mm_per_s": 1.11, "quadrupole_splitting_mm_per_s": -3.67, "Vzz_1e21_V_per_m2": -23.8, "asymmetry": 0, "Vzz_axis": "along c"}, "Ir2": {"isomer_shift_mm_per_s": 1.07, "quadrupole_splitting_mm_per_s": -3.97, "Vzz_1e21_V_per_m2": -25.7, "asymmetry": 0, "Vzz_axis": "along c"}, "Ir3": {"isomer_shift_mm_per_s": 1.03, "quadrupole_splitting_mm_per_s": -3.63, "Vzz_1e21_V_per_m2": -23.5, "asymmetry": 0.13, "Vzz_axis": "at 32° to its shortest bond (to Ir)"}, "Ir4": {"isomer_shift_mm_per_s": 1.11, "quadrupole_splitting_mm_per_s": -3.99, "Vzz_1e21_V_per_m2": -25.8, "asymmetry": 0.12, "Vzz_axis": "at 37° to its shortest bond (to Ir)"}}, "mean_isomer_shift_mm_per_s": 1.08}, "structure": {"cell": {"a": 5.393, "c": 26.421}, "sites": [["La", "3a", 0, 0, 0], ["La", "3a", 0, 0, 0.1258], ["La", "3a", 0, 0, 0.5024], ["Sc", "3a", 0, 0, 0.6274], ["Ir", "3a", 0, 0, 0.3129], ["Ir", "3a", 0, 0, 0.8132], ["Ir", "9b", 0.1659, 0.8341, 0.8989], ["Ir", "9b", 0.1679, 0.8321, 0.3944]], "relaxed_in": "r²SCAN", "starting_structure": "a calculated one from the Alexandria database"}, "ground_state": {"method": "r²SCAN", "program": "dft", "energy_above_hull_meV_per_atom": 47, "magnetic_order": "none"}, "notes_on_the_results": {"notes": ["The parameters are for atoms at rest. Velocities are for the γ ray of 73 keV. The splitting has the sign of eQVzz, for the ground level's tabulated quadrupole moment Q of +751 mb (Stone, IAEA, INDC(NDS)-0833, 2021). A site's number counts its element's sites in the structure's order.", "By Löwdin's projections in the DFT code, Ir1's d orbitals hold 7.97 electrons, and dxy + dx²−y² − (dxz + dyz)/2 − dz² is +0.25, with z along the axis of Vzz; Ir2's d orbitals hold 7.99 electrons, and dxy + dx²−y² − (dxz + dyz)/2 − dz² is +0.25, with z along the axis of Vzz; Ir4's d orbitals hold 7.98 electrons, and dxy + dx²−y² − (dxz + dyz)/2 − dz² is +0.25, with z along the axis of Vzz. These counts move charge from anions to cations, so they compare only between sites with like neighbours, and to about 0.03 electron. A positive imbalance makes Vzz more positive, but uneven p orbitals, which aren't counted, often outweigh it.", "The isomer shift is against Ir metal, from the density at the nucleus by a straight line that is fitted to the measured shifts of 7 sites. So few sites make the known error itself unsure, and five of them are complex ions, which we calculated in salts of our own choice.", "The remaining notes are on the crystal's structure and ground state.", "Spin–orbit coupling takes the ground state's density of states at the Fermi level from 0.40 to 0.62 per eV per atom. So large a change may come from a sharp peak, and is then unreliable."]}, "run_times": {"this_property": ["r²SCAN single point with electric field gradients (12 atoms, 864 k-points): 2.0 min on 4 vCPUs (Intel Xeon).", "r²SCAN single point with electric field gradients on a coarser k-mesh as a check (12 atoms, 500 k-points): 90 s on 4 vCPUs (Intel Xeon).", "r²SCAN single point (12 atoms, 500 k-points): 67 s on 4 vCPUs (AMD EPYC).", "Together these used 18 vCPU-minutes."]}}